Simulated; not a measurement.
{"series": "A molecule breaks one of a surface atom's bonds (the etchant: H₂O; the proton's relay: none; the surface: amorphous Si₂N₂O with 1.7 NH₂, 3.4 OH and 3.4 NH per nm²; the site: 2; the atom's end groups at first: (OH); the kind of bond: one to the solid; the earlier steps' gas: H₂O)", "what_changes": "the number of earlier steps on that atom, and where an atom has unlike bonds the one that breaks", "about": "These values are gathered from the members' own records, and the series may have further members that aren't given here. A pair of members is compared in the methods that have both. The methods disagree on it if two put it in opposite orders, each by more than any stated margin, and it's otherwise too close to tell if one is within that margin. Signs are counted likewise. A percentage is null where the mean size is within the margin. Agreement between methods doesn't show that they're right.", "quantities": [{"quantity": "the barrier from the lowest earlier minimum on the surface to the saddle, in eV", "methods_and_checks": ["Plane-wave PAW DFT on slabs in VASP 6.6.1, with no zero-point terms. A learned potential proposed the structures, r²SCAN+rVV10 converged them, and any other method is a single point on those. Where 17 saddles from the same search were set against experiments, mostly for small molecules on silicon and metals, r²SCAN+rVV10's energy from the gas was off by 0.38 eV on average (70% of their mean size), and too low in 16. Against seven measured activation energies of eliminations from silanes, halodisilanes and germanes in the gas, r²SCAN+rVV10 with zero-point terms was off by 0.18 eV on average (8%), and missed our mark on the changes between like reactions (0.28 eV off, or about 100% of their mean size). On those molecules ωB97M-V (7%) and CCSD(T) (5%) met our marks. The highest step of one atom's removal didn't predict the measured activation energies of eight whole etches of Si and SiO₂, and missed our mark. Three of those, all by halogens or their atoms, had a stage for which no path to a stable product was found, and the other five were off by 0.8 eV on average (about 80%). These checks, and any counts of repeated searches, are from calculations in our DFT code, another code. The quickest 26 of 28 steps that were searched afresh in both codes had the same sort of outcome, though in one a search found only a part of the path. Their r²SCAN+rVV10 barriers and other energies differed by a mean 0.018 eV (under 2%), and by at most 0.05 eV but for two reaction energies (0.13 and 0.28 eV), whose searches probably found different products. The other 2 weren't compared. RPBE has no dispersion term, so can put a state that dispersion binds, as it does a large adsorbed molecule, far too high. The methods' agreement is therefore also counted without it."], "members": [{"member": "0, (*N)(*O)₂Si(OH), bond to *N (a back bond)", "note": "Its own record lists a doubt.", "r²SCAN+rVV10": 1.78, "HSE06-D3(BJ)": 1.85, "rev-vdW-DF2": 1.72, "RPBE": 1.67}, {"member": "0, (*N)(*O)₂Si(OH), bond to *O (a back bond)", "note": "Its own record lists a doubt.", "r²SCAN+rVV10": 1.69, "HSE06-D3(BJ)": 1.78, "rev-vdW-DF2": 1.64, "RPBE": 1.76}, {"member": "1, (*O)₂Si(OH)₂, bond to *O (a back bond)", "note": "Its own record lists a doubt.", "r²SCAN+rVV10": 1.54, "HSE06-D3(BJ)": 1.64, "rev-vdW-DF2": 1.4, "RPBE": 1.54}, {"member": "2, (*O)Si(OH)₃, bond to *O (a back bond)", "note": "Its own record lists a doubt.", "r²SCAN+rVV10": 1.5, "HSE06-D3(BJ)": 1.57, "rev-vdW-DF2": 1.46, "RPBE": 1.67}], "agreement": {"margin": 0.03, "all methods but RPBE": {"on_each_member's_sign": {"agree": 4, "disagree": 0}, "on_each_pair's_order": {"agree": 5, "disagree": 1}}, "all methods": {"on_each_member's_sign": {"agree": 4, "disagree": 0}, "on_each_pair's_order": {"agree": 3, "disagree": 2, "too_close_to_tell": 1}}, "HSE06-D3(BJ) against r²SCAN+rVV10": {"on_each_member's_sign": {"agree": 4, "disagree": 0}, "on_each_pair's_order": {"agree": 6, "disagree": 0}, "mean_difference": 0.0825, "mean_absolute_difference_as_percent_of_the_mean_size": 5.1, "mean_absolute_difference_in_changes_between_members_as_percent_of_their_mean_size": 11.1}, "rev-vdW-DF2 against r²SCAN+rVV10": {"on_each_member's_sign": {"agree": 4, "disagree": 0}, "on_each_pair's_order": {"agree": 5, "disagree": 1}, "mean_difference": -0.0725, "mean_absolute_difference_as_percent_of_the_mean_size": 4.5, "mean_absolute_difference_in_changes_between_members_as_percent_of_their_mean_size": 31.3}, "RPBE against r²SCAN+rVV10": {"on_each_member's_sign": {"agree": 4, "disagree": 0}, "on_each_pair's_order": {"agree": 3, "disagree": 2, "too_close_to_tell": 1}, "mean_difference": 0.0325, "mean_absolute_difference_as_percent_of_the_mean_size": 5.4, "mean_absolute_difference_in_changes_between_members_as_percent_of_their_mean_size": 91.9}}}, {"quantity": "the largest rise on the whole way from the reactants to the products, any desorption included, in eV", "methods_and_checks": ["Plane-wave PAW DFT on slabs in VASP 6.6.1, with no zero-point terms. A learned potential proposed the structures, r²SCAN+rVV10 converged them, and any other method is a single point on those. Where 17 saddles from the same search were set against experiments, mostly for small molecules on silicon and metals, r²SCAN+rVV10's energy from the gas was off by 0.38 eV on average (70% of their mean size), and too low in 16. Against seven measured activation energies of eliminations from silanes, halodisilanes and germanes in the gas, r²SCAN+rVV10 with zero-point terms was off by 0.18 eV on average (8%), and missed our mark on the changes between like reactions (0.28 eV off, or about 100% of their mean size). On those molecules ωB97M-V (7%) and CCSD(T) (5%) met our marks. The highest step of one atom's removal didn't predict the measured activation energies of eight whole etches of Si and SiO₂, and missed our mark. Three of those, all by halogens or their atoms, had a stage for which no path to a stable product was found, and the other five were off by 0.8 eV on average (about 80%). These checks, and any counts of repeated searches, are from calculations in our DFT code, another code. The quickest 26 of 28 steps that were searched afresh in both codes had the same sort of outcome, though in one a search found only a part of the path. Their r²SCAN+rVV10 barriers and other energies differed by a mean 0.018 eV (under 2%), and by at most 0.05 eV but for two reaction energies (0.13 and 0.28 eV), whose searches probably found different products. The other 2 weren't compared. RPBE has no dispersion term, so can put a state that dispersion binds, as it does a large adsorbed molecule, far too high. The methods' agreement is therefore also counted without it."], "members": [{"member": "0, (*N)(*O)₂Si(OH), bond to *N (a back bond)", "note": "Its own record lists a doubt.", "r²SCAN+rVV10": 1.78, "HSE06-D3(BJ)": 1.85, "rev-vdW-DF2": 1.72, "RPBE": 1.67}, {"member": "0, (*N)(*O)₂Si(OH), bond to *O (a back bond)", "note": "Its own record lists a doubt.", "r²SCAN+rVV10": 1.69, "HSE06-D3(BJ)": 1.78, "rev-vdW-DF2": 1.64, "RPBE": 1.76}, {"member": "1, (*O)₂Si(OH)₂, bond to *O (a back bond)", "note": "Its own record lists a doubt.", "r²SCAN+rVV10": 1.54, "HSE06-D3(BJ)": 1.64, "rev-vdW-DF2": 1.4, "RPBE": 1.54}, {"member": "2, (*O)Si(OH)₃, bond to *O (a back bond)", "note": "Its own record lists a doubt.", "r²SCAN+rVV10": 1.5, "HSE06-D3(BJ)": 1.57, "rev-vdW-DF2": 1.46, "RPBE": 1.67}], "agreement": {"margin": 0.03, "all methods but RPBE": {"on_each_member's_sign": {"agree": 4, "disagree": 0}, "on_each_pair's_order": {"agree": 5, "disagree": 1}}, "all methods": {"on_each_member's_sign": {"agree": 4, "disagree": 0}, "on_each_pair's_order": {"agree": 3, "disagree": 2, "too_close_to_tell": 1}}, "HSE06-D3(BJ) against r²SCAN+rVV10": {"on_each_member's_sign": {"agree": 4, "disagree": 0}, "on_each_pair's_order": {"agree": 6, "disagree": 0}, "mean_difference": 0.0825, "mean_absolute_difference_as_percent_of_the_mean_size": 5.1, "mean_absolute_difference_in_changes_between_members_as_percent_of_their_mean_size": 11.1}, "rev-vdW-DF2 against r²SCAN+rVV10": {"on_each_member's_sign": {"agree": 4, "disagree": 0}, "on_each_pair's_order": {"agree": 5, "disagree": 1}, "mean_difference": -0.0725, "mean_absolute_difference_as_percent_of_the_mean_size": 4.5, "mean_absolute_difference_in_changes_between_members_as_percent_of_their_mean_size": 31.3}, "RPBE against r²SCAN+rVV10": {"on_each_member's_sign": {"agree": 4, "disagree": 0}, "on_each_pair's_order": {"agree": 3, "disagree": 2, "too_close_to_tell": 1}, "mean_difference": 0.0325, "mean_absolute_difference_as_percent_of_the_mean_size": 5.4, "mean_absolute_difference_in_changes_between_members_as_percent_of_their_mean_size": 91.9}}}, {"quantity": "the saddle's energy from the gas, in eV", "methods_and_checks": ["Plane-wave PAW DFT on slabs in VASP 6.6.1, with no zero-point terms. A learned potential proposed the structures, r²SCAN+rVV10 converged them, and any other method is a single point on those. Where 17 saddles from the same search were set against experiments, mostly for small molecules on silicon and metals, r²SCAN+rVV10's energy from the gas was off by 0.38 eV on average (70% of their mean size), and too low in 16. Against seven measured activation energies of eliminations from silanes, halodisilanes and germanes in the gas, r²SCAN+rVV10 with zero-point terms was off by 0.18 eV on average (8%), and missed our mark on the changes between like reactions (0.28 eV off, or about 100% of their mean size). On those molecules ωB97M-V (7%) and CCSD(T) (5%) met our marks. The highest step of one atom's removal didn't predict the measured activation energies of eight whole etches of Si and SiO₂, and missed our mark. Three of those, all by halogens or their atoms, had a stage for which no path to a stable product was found, and the other five were off by 0.8 eV on average (about 80%). These checks, and any counts of repeated searches, are from calculations in our DFT code, another code. The quickest 26 of 28 steps that were searched afresh in both codes had the same sort of outcome, though in one a search found only a part of the path. Their r²SCAN+rVV10 barriers and other energies differed by a mean 0.018 eV (under 2%), and by at most 0.05 eV but for two reaction energies (0.13 and 0.28 eV), whose searches probably found different products. The other 2 weren't compared. RPBE has no dispersion term, so can put a state that dispersion binds, as it does a large adsorbed molecule, far too high. The methods' agreement is therefore also counted without it."], "members": [{"member": "0, (*N)(*O)₂Si(OH), bond to *N (a back bond)", "note": "Its own record lists a doubt.", "r²SCAN+rVV10": 0.77, "HSE06-D3(BJ)": 0.9, "rev-vdW-DF2": 0.77, "RPBE": 1.24}, {"member": "0, (*N)(*O)₂Si(OH), bond to *O (a back bond)", "note": "Its own record lists a doubt.", "r²SCAN+rVV10": 0.68, "HSE06-D3(BJ)": 0.83, "rev-vdW-DF2": 0.7, "RPBE": 1.33}, {"member": "1, (*O)₂Si(OH)₂, bond to *O (a back bond)", "note": "Its own record lists a doubt.", "r²SCAN+rVV10": 0.74, "HSE06-D3(BJ)": 0.88, "rev-vdW-DF2": 0.64, "RPBE": 1.11}, {"member": "2, (*O)Si(OH)₃, bond to *O (a back bond)", "note": "Its own record lists a doubt.", "r²SCAN+rVV10": 0.89, "HSE06-D3(BJ)": 1.03, "rev-vdW-DF2": 0.93, "RPBE": 1.52}], "agreement": {"margin": 0.03, "all methods but RPBE": {"on_each_member's_sign": {"agree": 4, "disagree": 0}, "on_each_pair's_order": {"agree": 4, "disagree": 1, "too_close_to_tell": 1}}, "all methods": {"on_each_member's_sign": {"agree": 4, "disagree": 0}, "on_each_pair's_order": {"agree": 3, "disagree": 2, "too_close_to_tell": 1}}, "HSE06-D3(BJ) against r²SCAN+rVV10": {"on_each_member's_sign": {"agree": 4, "disagree": 0}, "on_each_pair's_order": {"agree": 5, "disagree": 0, "too_close_to_tell": 1}, "mean_difference": 0.14, "mean_absolute_difference_as_percent_of_the_mean_size": 18.2, "mean_absolute_difference_in_changes_between_members_as_percent_of_their_mean_size": 9.1}, "rev-vdW-DF2 against r²SCAN+rVV10": {"on_each_member's_sign": {"agree": 4, "disagree": 0}, "on_each_pair's_order": {"agree": 4, "disagree": 1, "too_close_to_tell": 1}, "mean_difference": -0.01, "mean_absolute_difference_as_percent_of_the_mean_size": 5.2, "mean_absolute_difference_in_changes_between_members_as_percent_of_their_mean_size": 66.7}, "RPBE against r²SCAN+rVV10": {"on_each_member's_sign": {"agree": 4, "disagree": 0}, "on_each_pair's_order": {"agree": 3, "disagree": 2, "too_close_to_tell": 1}, "mean_difference": 0.53, "mean_absolute_difference_as_percent_of_the_mean_size": 68.8, "mean_absolute_difference_in_changes_between_members_as_percent_of_their_mean_size": 151.5}}}, {"quantity": "the adsorption energy, in eV", "methods_and_checks": ["Plane-wave PAW DFT on slabs in VASP 6.6.1, with no zero-point terms. A learned potential proposed the structures, r²SCAN+rVV10 converged them, and any other method is a single point on those. Where 17 saddles from the same search were set against experiments, mostly for small molecules on silicon and metals, r²SCAN+rVV10's energy from the gas was off by 0.38 eV on average (70% of their mean size), and too low in 16. Against seven measured activation energies of eliminations from silanes, halodisilanes and germanes in the gas, r²SCAN+rVV10 with zero-point terms was off by 0.18 eV on average (8%), and missed our mark on the changes between like reactions (0.28 eV off, or about 100% of their mean size). On those molecules ωB97M-V (7%) and CCSD(T) (5%) met our marks. The highest step of one atom's removal didn't predict the measured activation energies of eight whole etches of Si and SiO₂, and missed our mark. Three of those, all by halogens or their atoms, had a stage for which no path to a stable product was found, and the other five were off by 0.8 eV on average (about 80%). These checks, and any counts of repeated searches, are from calculations in our DFT code, another code. The quickest 26 of 28 steps that were searched afresh in both codes had the same sort of outcome, though in one a search found only a part of the path. Their r²SCAN+rVV10 barriers and other energies differed by a mean 0.018 eV (under 2%), and by at most 0.05 eV but for two reaction energies (0.13 and 0.28 eV), whose searches probably found different products. The other 2 weren't compared. RPBE has no dispersion term, so can put a state that dispersion binds, as it does a large adsorbed molecule, far too high. The methods' agreement is therefore also counted without it."], "members": [{"member": "0, (*N)(*O)₂Si(OH), bond to *N (a back bond)", "note": "Its own record lists a doubt.", "r²SCAN+rVV10": -1.01, "HSE06-D3(BJ)": -0.95, "rev-vdW-DF2": -0.94, "RPBE": -0.43}, {"member": "0, (*N)(*O)₂Si(OH), bond to *O (a back bond)", "note": "Its own record lists a doubt.", "r²SCAN+rVV10": -1.01, "HSE06-D3(BJ)": -0.95, "rev-vdW-DF2": -0.95, "RPBE": -0.43}, {"member": "1, (*O)₂Si(OH)₂, bond to *O (a back bond)", "note": "Its own record lists a doubt.", "r²SCAN+rVV10": -0.8, "HSE06-D3(BJ)": -0.75, "rev-vdW-DF2": -0.77, "RPBE": -0.43}, {"member": "2, (*O)Si(OH)₃, bond to *O (a back bond)", "note": "Its own record lists a doubt.", "r²SCAN+rVV10": -0.61, "HSE06-D3(BJ)": -0.54, "rev-vdW-DF2": -0.54, "RPBE": -0.15}], "agreement": {"margin": 0.03, "all methods but RPBE": {"on_each_member's_sign": {"agree": 4, "disagree": 0}, "on_each_pair's_order": {"agree": 5, "disagree": 0, "too_close_to_tell": 1}}, "all methods": {"on_each_member's_sign": {"agree": 4, "disagree": 0}, "on_each_pair's_order": {"agree": 3, "disagree": 0, "too_close_to_tell": 3}}, "HSE06-D3(BJ) against r²SCAN+rVV10": {"on_each_member's_sign": {"agree": 4, "disagree": 0}, "on_each_pair's_order": {"agree": 5, "disagree": 0, "too_close_to_tell": 1}, "mean_difference": 0.06, "mean_absolute_difference_as_percent_of_the_mean_size": 7.0, "mean_absolute_difference_in_changes_between_members_as_percent_of_their_mean_size": 4.3}, "rev-vdW-DF2 against r²SCAN+rVV10": {"on_each_member's_sign": {"agree": 4, "disagree": 0}, "on_each_pair's_order": {"agree": 5, "disagree": 0, "too_close_to_tell": 1}, "mean_difference": 0.0575, "mean_absolute_difference_as_percent_of_the_mean_size": 6.7, "mean_absolute_difference_in_changes_between_members_as_percent_of_their_mean_size": 9.2}, "RPBE against r²SCAN+rVV10": {"on_each_member's_sign": {"agree": 4, "disagree": 0}, "on_each_pair's_order": {"agree": 3, "disagree": 0, "too_close_to_tell": 3}, "mean_difference": 0.498, "mean_absolute_difference_as_percent_of_the_mean_size": 58.0, "mean_absolute_difference_in_changes_between_members_as_percent_of_their_mean_size": 53.2}}}, {"quantity": "the reaction energy, in eV", "methods_and_checks": ["Plane-wave PAW DFT on slabs in VASP 6.6.1, with no zero-point terms. A learned potential proposed the structures, r²SCAN+rVV10 converged them, and any other method is a single point on those. Where 17 saddles from the same search were set against experiments, mostly for small molecules on silicon and metals, r²SCAN+rVV10's energy from the gas was off by 0.38 eV on average (70% of their mean size), and too low in 16. Against seven measured activation energies of eliminations from silanes, halodisilanes and germanes in the gas, r²SCAN+rVV10 with zero-point terms was off by 0.18 eV on average (8%), and missed our mark on the changes between like reactions (0.28 eV off, or about 100% of their mean size). On those molecules ωB97M-V (7%) and CCSD(T) (5%) met our marks. The highest step of one atom's removal didn't predict the measured activation energies of eight whole etches of Si and SiO₂, and missed our mark. Three of those, all by halogens or their atoms, had a stage for which no path to a stable product was found, and the other five were off by 0.8 eV on average (about 80%). These checks, and any counts of repeated searches, are from calculations in our DFT code, another code. The quickest 26 of 28 steps that were searched afresh in both codes had the same sort of outcome, though in one a search found only a part of the path. Their r²SCAN+rVV10 barriers and other energies differed by a mean 0.018 eV (under 2%), and by at most 0.05 eV but for two reaction energies (0.13 and 0.28 eV), whose searches probably found different products. The other 2 weren't compared. RPBE has no dispersion term, so can put a state that dispersion binds, as it does a large adsorbed molecule, far too high. The methods' agreement is therefore also counted without it."], "members": [{"member": "0, (*N)(*O)₂Si(OH), bond to *N (a back bond)", "note": "Its own record lists a doubt. It's to the lowest product found. The path's own is -0.32 eV in r²SCAN+rVV10.", "r²SCAN+rVV10": -0.48, "HSE06-D3(BJ)": -0.36, "rev-vdW-DF2": -0.27, "RPBE": 0.44}, {"member": "0, (*N)(*O)₂Si(OH), bond to *O (a back bond)", "note": "Its own record lists a doubt. It's to the lowest product found, which is at another bond or site than the path. The path's own is +0.30 eV in r²SCAN+rVV10.", "r²SCAN+rVV10": -0.34, "HSE06-D3(BJ)": -0.32, "rev-vdW-DF2": -0.22, "RPBE": 0.24}, {"member": "1, (*O)₂Si(OH)₂, bond to *O (a back bond)", "note": "Its own record lists a doubt. It's to the lowest product found. The path's own is -0.74 eV in r²SCAN+rVV10.", "r²SCAN+rVV10": -1.04, "HSE06-D3(BJ)": -0.96, "rev-vdW-DF2": -1.06, "RPBE": -1.13}, {"member": "2, (*O)Si(OH)₃, bond to *O (a back bond)", "note": "Its own record lists a doubt.", "r²SCAN+rVV10": 0.89, "HSE06-D3(BJ)": 0.95, "rev-vdW-DF2": 0.84, "RPBE": 0.27}], "agreement": {"margin": 0.03, "all methods but RPBE": {"on_each_member's_sign": {"agree": 4, "disagree": 0}, "on_each_pair's_order": {"agree": 6, "disagree": 0}}, "all methods": {"on_each_member's_sign": {"agree": 2, "disagree": 2}, "on_each_pair's_order": {"agree": 3, "disagree": 2, "too_close_to_tell": 1}}, "HSE06-D3(BJ) against r²SCAN+rVV10": {"on_each_member's_sign": {"agree": 4, "disagree": 0}, "on_each_pair's_order": {"agree": 6, "disagree": 0}, "mean_difference": 0.07, "mean_absolute_difference_as_percent_of_the_mean_size": 10.2, "mean_absolute_difference_in_changes_between_members_as_percent_of_their_mean_size": 5.4}, "rev-vdW-DF2 against r²SCAN+rVV10": {"on_each_member's_sign": {"agree": 4, "disagree": 0}, "on_each_pair's_order": {"agree": 6, "disagree": 0}, "mean_difference": 0.065, "mean_absolute_difference_as_percent_of_the_mean_size": 14.5, "mean_absolute_difference_in_changes_between_members_as_percent_of_their_mean_size": 15.5}, "RPBE against r²SCAN+rVV10": {"on_each_member's_sign": {"agree": 2, "disagree": 2}, "on_each_pair's_order": {"agree": 3, "disagree": 2, "too_close_to_tell": 1}, "mean_difference": 0.198, "mean_absolute_difference_as_percent_of_the_mean_size": 80.4, "mean_absolute_difference_in_changes_between_members_as_percent_of_their_mean_size": 89.2}}}]}